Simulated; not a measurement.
{"film": "amorphous In–Ga–Zn oxide (In:Ga:Zn = 3:1:2)", "defect": "an oxygen vacancy", "method": "Plane-wave PAW DFT in VASP 6.6.1, with the potentials In_d, Ga_d_GW, Zn, O and H, at 450 eV, in a periodic amorphous cell of about 72 metal atoms, made self-consistent at the one k-point (¼, ¼, ¼). Each run begins with a rough one in PBEsol, which in a charged cell gives a BRMIX warning, as it starts from neutral atoms. Every run is a single point at a structure that r²SCAN relaxed in our DFT code, in a cell that a learned potential had quenched. A defect's structure is a minimum from a search about one site. It needn't be the lowest there, nor its charge the stable one. The cell has one defect for about 100 O, and a uniform background cancels any charge. Its O are matched to the perfect film's by the least movement, which also names any vacant site, and a distance from the defect is from the nearest of that site and its H. r²SCAN and LAK are meta-GGAs, and HSE06 is a screened hybrid. A shift is a core electron's binding energy, as XPS sees it, less its element's mean in the perfect cell. An initial-state shift has no hole, and is that of the depth of r²SCAN's 1s level, for the metals too. A shift with the hole comes from the cost in total energy of taking an electron from one atom's O 1s, In 3d, Ga 2p or Zn 2p shell and out of the cell, while the valence electrons relax, without spin, and the atoms and the other core electrons are held. That cost less the 1s level's depth is set against its mean over eight O, or two atoms of that metal, drawn at random from the perfect cell, and the difference is added to the initial-state shift. A defect's cell is aligned with the perfect one on the levels of the half of the atoms that lie furthest from the defect. The atoms described are any hydroxyl's O, the nearest metal to any H on metal and, where electrons are trapped, the nearby metal or pair of metals whose spheres gain most s electrons in r²SCAN. Beside an H, those must also match the metals that hold the electrons in our DFT code. If that leaves no O or no metal, the most changed one is added, which is that within 4 Å whose 1s level the defect moves most, up or down. In, Ga and Zn count as bonded to O within 2.65, 2.35 and 2.5 Å, and to H within 2.45, 2.2 and 2.25, and H to O within 1.3.", "film's_making": "The film is modelled by 7 cubic, periodic and stoichiometric cells of 168 atoms, with no surface and no hydrogen of their own. A learned potential cooled each from a melt, at 10 K/ps from 1,900 to 700 K, at no pressure. 1 more of this film's cells was dropped for beginning to crystallise. r²SCAN relaxed the cells to zero pressure, though a cube keeps a shear stress of about 1 GPa, and aged them: it put a vacancy (neutral, and +2) or a proton at each O, or a hydride beside each metal atom, relaxed, undid that and relaxed again, and kept any form that was over 0.04 eV lower with no O–O or metal–metal bond. A wider search can still find lower ones. A sputtered or ALD film isn't made so, and its structure may differ.", "known_errors": "An initial-state shift can have the wrong sign beside a defect: in our first 450 or so defects, r²SCAN's hole added 0.4 to 1.0 eV at a hydroxyl, and took 0.3 to 1.0 eV from a metal with trapped electrons, 0.2 ± 0.1 from a hydride's metal and 0.1 ± 0.2 from an O beside a vacancy. Beside a charged defect that was alone, with no free carriers, the shifts would be roughly 0.2 eV higher for each positive charge and lower for each negative one, which can be 100% of them, and that isn't added. The few drawn atoms leave the zero of the shifts with a hole unsure by about 0.04 eV, or 8% of a shift of 0.5 eV. In five defects' cells, a cutoff of 600 eV or four k-points moved r²SCAN's shifts by at most 0.01 eV, or 2% of their mean size. Between gases, such shifts were within about 5% of those of PySCF with all electrons, though each metal had only two or three gases. No larger cell was tried, and no second code has repeated a film.", "lab_check": "Against hydroxyls' measured O 1s shifts in eight crystalline hydroxides and oxyhydroxides, r²SCAN's were 14% (0.16 eV) off on average, mostly too small, which passes our bar of 25%. LAK's and HSE06's were 12% off. In amorphous InGaZnO₄, ZnGa₂O₄ and ZnAl₂O₄, seven separations of O 1s from a metal's line, less the same in that metal's own oxide, were 92% (0.23 eV) off in r²SCAN, which misses that bar, though the sources themselves scatter by 0.1 to 0.3 eV. The shifts of metal–metal bonds in GaSe and InSe had the right sign and were 33% too small, but are too few for a test. No shift at a vacancy or a hydride was checked.", "series": "XPS shifts: oxygen vacancies in amorphous In–Ga–Zn oxide (In:Ga:Zn = 3:1:2)", "cell": {"name": "cell 7, site 76", "atoms_with_no_defect": "In36 Ga12 Zn24 O96", "side_Å": 12.89, "film's_density_g/cm³": 6.19}, "charge": "0", "metals_about_the_vacant_site_in_the_perfect_film": "In2GaZn", "atoms_within_4_Å_of_the_defect_or_described_below,_by_their_numbers_in_this_cell,_xyz_in_Å": "the vacant site: 0.00 0.00 0.00; In 0: -1.47 0.69 0.49; Ga 36: 0.31 -0.96 1.52; O 90: -0.31 2.35 -0.17; O 131: -2.23 0.02 -1.38; In 1: -0.64 -0.38 -2.59; Zn 64: 1.61 2.16 -0.36; O 159: -0.74 -2.56 -1.09; O 128: 2.11 -1.48 1.32; O 138: 2.33 0.89 -1.59; O 147: -0.82 -2.53 1.93; O 149: 0.62 -0.30 3.25; O 74: -1.27 2.10 2.29; O 108: -0.30 1.69 -3.06; Ga 41: -1.72 -3.13 0.42; O 92: 0.84 -1.68 -3.15; O 117: -3.52 1.01 1.01; Zn 62: 1.02 -3.23 -1.83; Zn 50: -3.60 -1.31 -1.11", "about_this_form": ["In r²SCAN this form's highest filled level lies 0.3 to 0.7 eV under the conduction edge. "], "atoms": [{"line": "O 1s of atom 147", "is": "the most changed O within 4 Å", "neighbours_(and_how_many_O_each_metal_has)": "Ga at 1.86 Å (4 O), Ga at 1.89 Å (4 O), Ga at 1.98 Å (3 O)", "from_the_defect_Å": 3.29, "in_the_perfect_film": "Ga at 1.87 Å (4 O), Ga at 1.88 Å (4 O), Ga at 1.89 Å (4 O)", "moved_from_there_Å": 0.28, "initial-state_shift_in_r²SCAN_eV": 0.58, "of_which_the_change_from_the_perfect_film_eV": -0.35, "shift_with_the_hole_eV": {"r²SCAN": 0.72, "LAK": 0.72, "HSE06": 0.74}}, {"line": "In 3d of atom 0", "is": "a metal with a share of the trapped electrons", "neighbours": "O at 2.12, 2.13, 2.14 and 2.29 Å; nearest metal Ga at 2.64 Å", "from_the_defect_Å": 1.69, "in_the_perfect_film": "O at 2.06, 2.13, 2.15, 2.20, 2.29 and 2.32 Å; nearest metal Zn at 3.19 Å", "moved_from_there_Å": 0.82, "s_electrons_gained_in_r²SCAN": 0.11, "initial-state_shift_in_r²SCAN_eV": -0.21, "of_which_the_change_from_the_perfect_film_eV": 0.05, "shift_with_the_hole_eV": {"r²SCAN": -0.61, "LAK": -0.66, "HSE06": -0.67}}, {"line": "Ga 2p of atom 36", "is": "a metal with a share of the trapped electrons", "neighbours": "O at 1.87, 1.88 and 1.98 Å; nearest metal In at 2.64 Å", "from_the_defect_Å": 1.83, "in_the_perfect_film": "O at 1.82, 1.84, 1.85 and 1.88 Å; nearest metal In at 3.03 Å", "moved_from_there_Å": 0.18, "s_electrons_gained_in_r²SCAN": 0.1, "initial-state_shift_in_r²SCAN_eV": -0.01, "of_which_the_change_from_the_perfect_film_eV": 0.0, "shift_with_the_hole_eV": {"r²SCAN": -0.48, "LAK": -0.52, "HSE06": -0.52}}], "other_atoms_within_4_Å": {"columns": "the atom (and its neighbours), its distance from the defect in Å, its initial-state shift in r²SCAN, and the change in that from the perfect film, in eV", "rows": ["O 90 (In3Zn) 2.38 -0.24 -0.03", "O 131 (In2Zn) 2.62 -0.49 -0.07", "In 1 (4 O, was 6 O) 2.69 -0.02 -0.02", "Zn 64 (4 O) 2.72 0.23 -0.02", "O 159 (InGaZn, was In2GaZn) 2.88 0.22 -0.14", "O 128 (InGa2) 2.90 0.01 -0.10", "O 138 (In2Zn2) 2.96 -0.40 -0.14", "O 149 (In2Ga) 3.32 -0.56 -0.27", "O 74 (In3Zn) 3.35 -0.34 -0.26", "O 108 (In3Zn) 3.51 -0.31 -0.02", "Ga 41 (4 O) 3.60 0.14 -0.17", "O 92 (In2GaZn) 3.67 -0.36 0.08", "O 117 (In2Zn2, was In2Zn) 3.80 -0.15 0.28", "Zn 62 (5 O) 3.85 0.12 -0.03", "Zn 50 (4 O) 4.00 -0.35 0.02"]}, "initial-state_shifts_in_r²SCAN_of_the_cell's_95_O": {"mean_change_from_the_perfect_film_of_the_11_within_4_Å_eV": -0.09, "greatest_eV": {"here": 0.64, "at_the_same_sites_in_the_perfect_film": 0.93}, "number_over_+0.8_eV": {"here": 0, "at_the_same_sites_in_the_perfect_film": 1}}, "mean_seconds_for_one_hole_on_16_vCPUs,_with_the_last_two_starting_from_r²SCAN's_orbitals": {"the start in PBEsol": 258, "r²SCAN": 426, "LAK": 540, "HSE06": 2844}, "run_times": ["r²SCAN ground state, with core levels and field gradients, in VASP, 2 runs (167 to 168 atoms): 543 to 721 s each on 16 vCPUs (AMD EPYC, Intel Xeon).", "single points with a core hole in r²SCAN, then LAK, then HSE06, in VASP, 3 runs (167 atoms): 3,564 to 4,545 s each on 16 vCPUs (AMD EPYC).", "LAK ground state, with core levels and field gradients, in VASP (167 atoms): 1,005 s on 16 vCPUs (AMD EPYC).", "HSE06 ground state, with core levels and field gradients, in VASP (167 atoms): 4,480 s on 16 vCPUs (AMD EPYC)."]}